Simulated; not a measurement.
{"formula": "Ni3Al", "space_group": "Pm-3m", "property": "cell", "units": {"volume": "Å³ per atom", "a": "Å"}, "notes": ["A calculated cell leaves out zero-point and thermal expansion, unless its method names them.", "The starting structure is a calculated one from the Materials Project, with 4 atoms in the primitive cell.", "Each ground state has the lowest of a few collinear magnetic orders, which needn't be the real crystal's.", "A method without structure_from relaxed the crystal itself. Its time sums all of its runs on this crystal, with any search of magnetic orders. A method with structure_from starts from that ground state, whose runs its time leaves out, and so does one with relaxed_again_from, which then relaxes the crystal by its own method. Runs on elements and free atoms, which many crystals share, are mostly left out too. Machines differ, so like runs' times can differ severalfold. K-points are counted before symmetry."], "calculated": {"learned potentials": [{"method": "MACE-MPA-0 (a learned potential that was trained on PBE), at its own relaxed structure and not DFT's", "program": "UPET 0.3.1; MACE 0.3.16; ASE 3.30", "calculation": "a look by learned potentials", "values": {"volume": 11.29}, "vCPU_hours": 0.43, "longest_run": "The learned potentials MACE-MPA-0, PET-MAD, PET-OMat and PET-OMATPES, relaxation in each (24 atoms): 38 s on 4 vCPUs (Intel Xeon)", "time_is_shared_with": ["PET-OMATPES", "PET-OMat"]}, {"method": "PET-OMat (a learned potential that was trained on PBE), at its own relaxed structure and not DFT's", "program": "UPET 0.3.1; MACE 0.3.16; ASE 3.30", "calculation": "a look by learned potentials", "values": {"volume": 11.23}, "vCPU_hours": 0.43, "longest_run": "The learned potentials MACE-MPA-0, PET-MAD, PET-OMat and PET-OMATPES, relaxation in each (24 atoms): 38 s on 4 vCPUs (Intel Xeon)", "time_is_shared_with": ["PET-OMATPES", "MACE-MPA-0"]}, {"method": "PET-OMATPES (a learned potential that was trained on r²SCAN), at its own relaxed structure and not DFT's", "program": "UPET 0.3.1; MACE 0.3.16; ASE 3.30", "calculation": "a look by learned potentials", "values": {"volume": 10.94}, "vCPU_hours": 0.43, "longest_run": "The learned potentials MACE-MPA-0, PET-MAD, PET-OMat and PET-OMATPES, relaxation in each (24 atoms): 38 s on 4 vCPUs (Intel Xeon)", "time_is_shared_with": ["PET-OMat", "MACE-MPA-0"]}], "the local density approximation": [{"method": "LDA", "program": "our DFT code", "values": {"volume": 10.54, "a": 3.48}, "magnetic_order": "ferromagnetic, undecided", "vCPU_hours": 0.2, "longest_run": "Our DFT code, LDA relaxation (4 atoms, 5,324 k-points, spin-polarised, 4 steps): 62 s on 4 vCPUs (Intel Xeon)"}], "GGAs": [{"method": "AM05", "program": "VASP 6.6.1", "values": {"volume": 10.89, "a": 3.518}, "magnetic_order": "ferromagnetic, undecided"}, {"method": "BLYP", "program": "our DFT code", "values": {"volume": 11.8, "a": 3.614}, "magnetic_order": "ferromagnetic", "vCPU_hours": 0.19, "longest_run": "Our DFT code, BLYP relaxation (4 atoms, 4,394 k-points, spin-polarised, 4 steps): 45 s on 4 vCPUs (Intel Xeon)"}, {"method": "PBE", "program": "VASP 6.6.1", "values": {"volume": 11.36, "a": 3.568}, "magnetic_order": "ferromagnetic"}, {"method": "PBE", "program": "our DFT code", "values": {"volume": 11.34, "a": 3.567}, "magnetic_order": "ferromagnetic", "vCPU_hours": 0.19, "longest_run": "Our DFT code, PBE relaxation (4 atoms, 4,394 k-points, spin-polarised, 4 steps): 46 s on 4 vCPUs (Intel Xeon)"}, {"method": "PBEsol", "program": "our DFT code", "values": {"volume": 10.9, "a": 3.519}, "magnetic_order": "ferromagnetic", "vCPU_hours": 0.17, "longest_run": "Our DFT code, PBEsol relaxation (4 atoms, 864 k-points, spin-polarised, 5 steps): 21 s on 4 vCPUs (Intel Xeon)"}, {"method": "PBEsol", "program": "VASP 6.6.1", "values": {"volume": 10.91, "a": 3.521}, "magnetic_order": "ferromagnetic"}, {"method": "revPBE", "program": "our DFT code", "values": {"volume": 11.56, "a": 3.589}, "magnetic_order": "ferromagnetic", "vCPU_hours": 0.17, "longest_run": "Our DFT code, revPBE single point (8 atoms, 432 k-points, spin-polarised, light settings): 37 s on 4 vCPUs (Intel Xeon)"}, {"method": "RPBE", "program": "our DFT code", "values": {"volume": 11.65, "a": 3.598}, "magnetic_order": "ferromagnetic", "vCPU_hours": 0.2, "longest_run": "Our DFT code, RPBE relaxation (4 atoms, 4,394 k-points, spin-polarised, 4 steps): 40 s on 4 vCPUs (Intel Xeon)"}, {"method": "PBEsol, at 300 K with vibrations, on the crystal relaxed again in that", "program": "Our DFT code; the learned potential PET-OMat", "relaxed_again_from": "r²SCAN", "calculation": "quasi-harmonic phonons", "magnetic_order_of_its_ground_state": "ferromagnetic", "notes": ["Learned potentials only chose its wavevectors and screened its stability."], "values": {"volume": 11.03}, "details": {"volume": "and 10.90 without them"}, "vCPU_hours": 4.4, "longest_run": "Our DFT code, PBEsol single point (16 atoms, 168 k-points, spin-polarised): 2.7 min on 16 vCPUs (Intel Xeon)"}], "GGAs with dispersion forces": [{"method": "BEEF-vdW", "program": "VASP 6.6.1", "values": {"volume": 11.53, "a": 3.586}, "magnetic_order": "ferromagnetic"}, {"method": "optB86b-vdW", "program": "VASP 6.6.1", "values": {"volume": 11.11, "a": 3.542}, "magnetic_order": "ferromagnetic"}, {"method": "optB88-vdW", "program": "VASP 6.6.1", "values": {"volume": 11.28, "a": 3.56}, "magnetic_order": "ferromagnetic"}, {"method": "PBE+D3", "program": "our DFT code", "values": {"volume": 10.94, "a": 3.524}, "magnetic_order": "ferromagnetic", "vCPU_hours": 0.15, "longest_run": "Our DFT code, PBE+D3 relaxation (4 atoms, 5,324 k-points, spin-polarised, 4 steps): 22 s on 4 vCPUs (AMD EPYC)"}, {"method": "rev-vdW-DF2", "program": "VASP 6.6.1", "values": {"volume": 11.14, "a": 3.546}, "magnetic_order": "ferromagnetic"}, {"method": "revPBE+D3", "program": "our DFT code", "values": {"volume": 10.77, "a": 3.506}, "magnetic_order": "ferromagnetic", "vCPU_hours": 0.14, "longest_run": "Our DFT code, revPBE+D3 relaxation (4 atoms, 5,324 k-points, spin-polarised, 2 steps): 34 s on 4 vCPUs (Intel Xeon)"}, {"method": "rVV10", "program": "VASP 6.6.1", "values": {"volume": 11.5, "a": 3.583}, "magnetic_order": "ferromagnetic"}, {"method": "vdW-DF-cx", "program": "VASP 6.6.1", "values": {"volume": 10.99, "a": 3.529}, "magnetic_order": "ferromagnetic"}, {"method": "vdW-DF2", "program": "VASP 6.6.1", "values": {"volume": 12.09, "a": 3.644}, "magnetic_order": "ferromagnetic"}, {"method": "vdW-DF3-opt2", "program": "VASP 6.6.1", "values": {"volume": 11.1, "a": 3.541}, "magnetic_order": "ferromagnetic"}], "meta-GGAs": [{"method": "LAK", "program": "VASP 6.6.1", "values": {"volume": 11.51, "a": 3.584}, "magnetic_order": "ferromagnetic"}, {"method": "MS2", "program": "VASP 6.6.1", "notes": ["In our tests on magnetic metals, MS2's runs in VASP on one structure settled in states up to 0.17 eV per atom apart."], "values": {"volume": 10.9, "a": 3.52}, "magnetic_order": "ferromagnetic"}, {"method": "OFR2", "program": "VASP 6.6.1", "values": {"volume": 10.9, "a": 3.52}, "magnetic_order": "ferromagnetic"}, {"method": "revTPSS", "program": "VASP 6.6.1", "values": {"volume": 10.85, "a": 3.514}, "magnetic_order": "ferromagnetic"}, {"method": "r²SCAN", "program": "our DFT code", "values": {"volume": 10.96, "a": 3.526}, "magnetic_order": "ferromagnetic", "vCPU_hours": 0.61, "longest_run": "Our DFT code, r²SCAN single point (8 atoms, 432 k-points, spin-polarised, light settings): 2.6 min on 4 vCPUs (Intel Xeon)"}, {"method": "r²SCAN", "program": "VASP 6.6.1", "values": {"volume": 10.94, "a": 3.524}, "magnetic_order": "ferromagnetic"}, {"method": "r²SCAN", "program": "ABINIT 10.8.3", "values": {"volume": 11.02, "a": 3.532}, "magnetic_order": "ferromagnetic"}, {"method": "r²SCAN+D3", "program": "our DFT code", "values": {"volume": 10.79, "a": 3.507}, "magnetic_order": "ferromagnetic", "vCPU_hours": 0.43, "longest_run": "Our DFT code, r²SCAN+D3 single point (8 atoms, 432 k-points, spin-polarised, light settings): 47 s on 4 vCPUs (AMD EPYC)"}, {"method": "r²SCAN+D4", "program": "our DFT code", "values": {"volume": 10.86, "a": 3.515}, "magnetic_order": "ferromagnetic", "vCPU_hours": 0.49, "longest_run": "Our DFT code, r²SCAN+D4 single point (8 atoms, 432 k-points, spin-polarised, light settings): 87 s on 4 vCPUs (Intel Xeon)"}, {"method": "r²SCAN+rVV10", "program": "our DFT code", "values": {"volume": 10.87, "a": 3.516}, "magnetic_order": "ferromagnetic", "vCPU_hours": 0.51, "longest_run": "Our DFT code, r²SCAN+rVV10 single point (8 atoms, 432 k-points, spin-polarised, light settings): 71 s on 4 vCPUs (Intel Xeon)"}, {"method": "r²SCAN, at 300 K with vibrations", "program": "Our DFT code; the learned potential PET-OMat", "structure_from": "r²SCAN", "calculation": "quasi-harmonic phonons", "magnetic_order_of_its_ground_state": "ferromagnetic", "notes": ["Learned potentials only chose its wavevectors and screened its stability."], "values": {"volume": 11.09}, "details": {"volume": "and 10.96 without them"}, "vCPU_hours": 5.2, "longest_run": "Our DFT code, r²SCAN single point (16 atoms, 160 k-points, spin-polarised): 2.9 min on 16 vCPUs (Intel Xeon)"}], "hybrid functionals": [{"method": "B3LYP", "program": "our DFT code", "values": {"volume": 11.42, "a": 3.575}, "magnetic_order": "ferromagnetic", "vCPU_hours": 1.7, "longest_run": "Our DFT code, r²SCAN single point (8 atoms, 432 k-points, spin-polarised, light settings): 2.6 min on 4 vCPUs (Intel Xeon)"}, {"method": "HSE06", "program": "our DFT code", "values": {"volume": 11.11, "a": 3.542}, "magnetic_order": "ferromagnetic", "vCPU_hours": 1.5, "longest_run": "Our DFT code, r²SCAN single point (8 atoms, 432 k-points, spin-polarised, light settings): 2.6 min on 4 vCPUs (Intel Xeon)"}, {"method": "HSE06+D3", "program": "our DFT code", "values": {"volume": 10.62, "a": 3.489}, "magnetic_order": "ferromagnetic", "vCPU_hours": 1.6, "longest_run": "Our DFT code, HSE06+D3 relaxation (4 atoms, 500 k-points, spin-polarised, 5 steps): 2.2 min on 16 vCPUs (Intel Xeon)"}, {"method": "HSEsol", "program": "our DFT code", "values": {"volume": 10.78, "a": 3.507}, "magnetic_order": "ferromagnetic", "vCPU_hours": 1.8, "longest_run": "Our DFT code, r²SCAN single point (8 atoms, 432 k-points, spin-polarised, light settings): 2.6 min on 4 vCPUs (Intel Xeon)"}, {"method": "PBE0", "program": "our DFT code", "values": {"volume": 11.1, "a": 3.541}, "magnetic_order": "ferromagnetic", "vCPU_hours": 2.1, "longest_run": "Our DFT code, r²SCAN single point (8 atoms, 432 k-points, spin-polarised, light settings): 2.6 min on 4 vCPUs (Intel Xeon)"}, {"method": "r²SCAN0", "program": "our DFT code", "values": {"volume": 10.92, "a": 3.522}, "magnetic_order": "ferromagnetic", "vCPU_hours": 2.5, "longest_run": "Our DFT code, r²SCAN single point (8 atoms, 432 k-points, spin-polarised, light settings): 2.6 min on 4 vCPUs (Intel Xeon)"}, {"method": "r²SCANh", "program": "our DFT code", "values": {"volume": 10.9, "a": 3.52}, "magnetic_order": "ferromagnetic", "vCPU_hours": 1.5, "longest_run": "Our DFT code, r²SCAN single point (8 atoms, 432 k-points, spin-polarised, light settings): 2.6 min on 4 vCPUs (Intel Xeon)"}]}, "without_a_value": [{"methods": ["PBE+U in our DFT code"], "why": "Our set-up doesn't run it: PBE+U's Hubbard U and elements' energies were fitted to oxides, and don't hold in an alloy."}, {"methods": ["SCAN in VASP"], "why": "Our set-up doesn't run it."}, {"methods": ["r²SCAN-L in VASP"], "why": "It gave no result. The electrons settled in another state when the bands were calculated."}, {"methods": ["AFQMC on the volume, on r²SCAN in our DFT code"], "why": "Our set-up doesn't run it: As it's set up here, AFQMC walks closed shells at one k-point, so it takes only an insulator without moments, and this crystal isn't one."}]}